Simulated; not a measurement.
{"formula": "MnTl2SnPo4", "space_group": "I-42m", "property": "magnetocrystalline anisotropy and orbital moments", "method": {"name": "r²SCAN with spin–orbit coupling, in the projected form, by second variation", "program": "dft", "known_error": "On insulators with first-row d³ or high-spin d⁵ ions in our tests, it missed the measured anisotropy by up to 0.35 meV per magnetic atom. On eight of those in the DFT code, second variation missed by up to 0.13 meV, which was half of that crystal's measured value, and gave the wrong sign for one with a tiny anisotropy. r²SCAN has no unique form for spins that can tilt. On 60 random magnets with small cells, in the DFT code but with older PAW data and coarser k-meshes, the spin–orbit part in its multicollinear form, which we trust less, differed from the projected form's by a median of 21%, and had the other sign for 6. In the projected form, second variation came within 10% of self-consistent runs for 56 of the 58 of those that had both."}, "notes": ["In the calculated order, spins are opposed in all of the Mn–Mn pairs at 7.11 Å and in none at 7.17 Å. The real crystal's pattern can be another.", "With so heavy an element, second variation can be a third off a self-consistent result.", "None of the insulators with first-row d³ or high-spin d⁵ ions that we set against measurement had a measured anisotropy over 0.3 meV per magnetic atom. Where the calculated one was larger, PBE and r²SCAN have differed by as much as a factor of two or three.", "The anisotropy is for 0 K, and includes the dipolar energy. We haven't tested the orbital moments against measurements.", "The remaining notes are on the crystal's structure and ground state.", "Nearly all the compounds of Po from which the hull is built are copies of like elements' compounds, so a missing competing phase is likelier than usual.", "The ground state's band edges weren't searched for again with spin–orbit coupling, so its gap with that may be too wide. The ground state's two gaps alone don't show whether spin–orbit coupling has inverted the bands.", "Without spin–orbit coupling, the gap in r²SCAN+rVV10 of a compound of Pb, Bi or Po can be far wider than the real one, as it is in PbTe and Bi₂Te₃.", "With spin–orbit coupling a gap in r²SCAN+rVV10 is usually too narrow, unless the bands are inverted, so it needn't be nearer the real one than the gap without.", "r²SCAN+rVV10 can choose the wrong magnetic order, or give one to a crystal that really has none."], "structure": {"cell": {"a": 8.683, "c": 7.166}, "sites": [["Mn", "2a", 0, 0, 0], ["Tl", "4c", 0, 0.5, 0], ["Sn", "2b", 0, 0, 0.5], ["Po", "8i", 0.1826, 0.1826, 0.2472]], "relaxed_in": "r²SCAN+rVV10", "starting_structure": "a calculated one, made by putting other elements into a structure from the Materials Project or the Crystallography Open Database, with its cell estimated from like compounds, by learned potentials and a fit to DFT's volumes"}, "values": {"anisotropy_constant_MJ_per_m3": 0.6, "anisotropy_energy_meV_per_magnetic_atom": 1.0, "easy_axis": "c", "direction_is_clear_of_the_known_error": true, "orbital_moments_μB": {"spins along c": {"Mn": 0.068}, "spins along a": {"Mn": 0.07}}}, "ground_state": {"method": "r²SCAN+rVV10", "program": "dft", "energy_above_hull_meV_per_atom": 0, "magnetic_order": "antiferromagnetic"}, "notes_on_the_results": {"notes": ["Spin–orbit coupling is added to the collinear state by second variation. In r²SCAN the spin moments within atomic spheres are Mn ±4.44 μB. Without spin–orbit coupling, and on a rough k-mesh, the gap is about 0.4 eV.", "The easy axis is c. Spins at right angles to it, along a, cost 1.01 meV per magnetic atom more, so K = 0.60 MJ/m³, to within about 0.06 from the k-points and their smearing.", "In meV per magnetic atom, the energy along a less that along c is made of +1.00 from spin–orbit coupling in second variation and +0.01 from the dipolar fields between the atoms (without a sample's shape). Half the change in each element's spin–orbit energy is Mn −0.01, Tl +0.22, Sn +0.03, Po +0.96. That splits what two elements cause together equally between them, and would add up to the first part if second order were exact.", "Orbital moments are means over a site's atoms, projected on orthogonalised (Löwdin) atomic orbitals, in second variation, and positive where parallel to the atom's spin.", "The dipolar part is summed over the spin density of the run without spin–orbit coupling. It leaves out each atom's field on itself, taking an atom to be all the points that lie nearest to it.", "In its projected form, r²SCAN sees the spin density only along the direction that is being tested, so a tilt of the spins away from that direction has no exchange field.", "The finest k-mesh has 972 points, with a smearing of 0.05 eV. The directions are compared by their free energies at that smearing. The PAW data and the cutoff, of 528 eV, are the defaults of the DFT code."]}, "run_times": {"this_property": ["r²SCAN single point (16 atoms, 36 k-points, spin-polarised): 16 s on 8 vCPUs (Intel Xeon).", "NumPy and SciPy, dipolar sum over the spin density: 10 s on 8 vCPUs (Intel Xeon).", "r²SCAN single point with force-theorem magnetic anisotropy, continued from the converged state, 2 runs (16 atoms, 36 k-points, spin-polarised): 3.5 min (288-point k-mesh for the non-self-consistent bands) and 5.9 min (972-point k-mesh for the non-self-consistent bands) on 8 vCPUs (Intel Xeon).", "Together these used 79 vCPU-minutes."]}}